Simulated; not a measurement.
{"formula": "Sr3Ir4Al4", "space_group": "I-43m", "property": "electric field gradients and quadrupole couplings", "method": {"name": "r²SCAN", "program": "dft", "known_error": "These runs use's own PAW data, which differ from the ground state's."}, "notes": ["The gradients are for atoms at rest. Vzz is the tensor's principal value of largest size. A coupling is the size of eQVzz/h, for the isotope's tabulated quadrupole moment Q (Stone, IAEA, INDC(NDS)-0833, 2021).", "Spin–orbit coupling is left out, which can move the gradients at and beside Ir. In our tests it moved some heavy elements' by next to nothing, and Bi's in Bi₂Se₃ by over half."], "caution": "Some of these results are doubtful; see the notes after them.", "structure": {"cell": {"a": 7.755}, "sites": [["Sr", "6b", 0, 0.5, 0.5], ["Ir", "8c", 0.1314, 0.1314, 0.1314], ["Al", "8c", 0.3131, 0.3131, 0.3131]], "relaxed_in": "r²SCAN", "starting_structure": "a guess, made by putting other elements into another crystal's structure, and relaxing or resizing it with learned potentials"}, "values": {"sites": {"Sr": {"Vzz_1e21_V_per_m2": -11.2, "asymmetry": 0.0, "isotope": "87Sr", "quadrupole_coupling_size_MHz": 82.5, "highest_NQR_line_MHz": 13.8}, "Ir": {"Vzz_1e21_V_per_m2": -15.8, "asymmetry": 0.0, "Vzz_axis": "along ⟨111⟩ (towards a neighbouring Al)", "isotope": "191Ir", "quadrupole_coupling_size_MHz": 312, "highest_NQR_line_MHz": 156}, "Al": {"Vzz_1e21_V_per_m2": -4.02, "asymmetry": 0.0, "isotope": "27Al", "quadrupole_coupling_size_MHz": 14.3, "highest_NQR_line_MHz": 4.28}}}, "ground_state": {"method": "r²SCAN", "program": "dft", "energy_above_hull_meV_per_atom": null, "magnetic_order": "none"}, "notes_on_the_results": {"notes": ["Among the atoms of Ir, Vzz lies along 4 different directions.", "By Löwdin's projections in the DFT code, Ir's d orbitals hold 8.20 electrons, and dxy + dx²−y² − (dxz + dyz)/2 − dz² is +0.08, with z along the axis of Vzz. These counts move charge from anions to cations, so they compare only between sites with like neighbours, and to about 0.03 electron. A positive imbalance makes Vzz more positive, but uneven p orbitals, which aren't counted, often outweigh it.", "The gradient at Ir is less sure than the known error says.", "At Sr and Al, a coarser mesh of k-points may change the gradient by up to a quarter, or by 0.04 × 10²¹ V/m² where it is small.", "The remaining notes are on the crystal's structure and ground state.", "We don't give the energy above the hull, which is in doubt."]}, "run_times": {"this_property": ["r²SCAN single point with electric field gradients (11 atoms, 10×10×10 k-mesh): 48 s on 4 vCPUs (Intel Xeon).", "r²SCAN single point with electric field gradients on a coarser k-mesh as a check (11 atoms, 8×8×8 k-mesh): 21 s on 4 vCPUs (Intel Xeon).", "r²SCAN single point (11 atoms, 8×8×8 k-mesh): 25 s on 4 vCPUs (AMD EPYC).", "Together these used 6.3 vCPU-minutes."]}}